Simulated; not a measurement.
{"subject": "A step of wet etching: the Si–C bond of Si(OH)₃–CH₃, attacked in water by F⁻, with 3 further water molecules", "context": "The cluster is a free molecule that stands for one site of a low-k organosilicate, with no lattice to hold it. The etchant is met in ammonium fluoride and buffered HF. Clusters and etchants are crossed systematically, so this needn't be a workable etch, and one step's rate isn't a film's etch rate.", "cluster_smiles": "O[Si:1](O)(O)[CH3:2]", "etchant_smiles": "[F-:3]", "numbered_atoms": "1 is the centre, 2 leaves it, and 3 or an atom like it attacks. Protons on N, O, S and halogens are free to move, so the names are of the starting forms.", "total_charge": -1, "method": {"search": "A learned potential (OrbMol-v2), with a correction for the solvent that we fitted to DFT, searched at random for the complexes, intermediates and saddles, with protons passing directly or by way of the other molecules. It kept only paths on which the named etchant breaks the named bond, though a water may bind the centre too, and which leave the cluster's other bonds whole. So an attack by another of the molecules, on another bond or on a capping group may be faster. Most of that search ran on a quicker network that we taught to copy the potential, which then refined the lowest. All structures are closed shells, so no path by way of radicals, or of the solid's own electrons and holes, was searched.", "structures_and_vibrations": "B3LYP-D4 in PySCF, in a C-PCM continuum of water with SMD's radii (but at least 2 Å for metals), then converged the lowest candidates, followed each saddle downhill to both its ends by relaxations in short steps, and gave the vibrations, by differences of its forces. Its basis is def2-SVP on H to F, and def2-TZVP on heavier atoms without the main groups' f functions, with diffuse functions on N, chalcogens and halogens. Every structure, vibration and energy here is from DFT or beyond. ", "energies": "Final energies are single points by PySCF, in the def2-TZVPD basis with density fitting, in SMD's continuum of water at 25 °C, with SMD18's radii for Br and I and at least 2 Å for each metal. Elements past Kr have def2's scalar-relativistic core potentials, and there is no other relativity, no spin–orbit coupling and no counterpoise correction. The second continuum is C-PCM, with 1.2 times the van der Waals radii (1.32 Å for H, and at least 2.4 Å for metals) and no surface tensions. The values in a vacuum are on the same structures. There most ions with two or more negative charges don't bind their last electrons, which only the basis holds in. CCSD(T) is a composite estimate of its basis limit in a vacuum, with ωB97M-V's solvation energy added: Hartree–Fock in quadruple zeta, MP2's correlation extrapolated from triple and quadruple zeta (both by PySCF), and Psi4's DLPNO-CCSD(T) less its local MP2 in triple zeta, with its normal cut-offs, but for a tight one on pairs and looser ones on triples. The bases are jun-cc-pV(n+d)Z for H, B to F and Al to Cl, cc-pwCVnZ for the d block, and aug-cc-pwCVnZ less its highest diffuse shell for the heavier p block, with core potentials from Cu on. The d block's outer cores and the heavier p block's d shells are correlated, and other cores are frozen. On 14 small reactions of ours, the local approximation was 0.014 eV (0.6% of their mean size) from canonical CCSD(T) on average, and at most 0.04 eV (3%), and bound every complex a little too weakly.", "charges_and_bond_orders": "Charges, Wiberg's bond orders (both in intrinsic atomic orbitals) and frontier levels are ωB97M-V's in SMD. Atoms are numbered by their lines in that point's own structure, and angles are in degrees.", "free_energies": "A free energy adds to each method's energy the zero-point and thermal terms of a rigid rotor and harmonic oscillator, with Grimme's free-rotor entropy for soft modes, at 1 mol/L. Each state is the lowest arrangement that was found for it, with no symmetry number or entropy of conformers, so values are for one bond. Changes of conformer and of hydrogen bonds, the moves of protons away from an intermediate's centre or within the reactants' and products' complexes, and a metal's uptake of water are all taken to be fast.", "barriers_and_rates": "The barrier is the largest rise in free energy along the path, from the separate reactants, their complex, or any intermediate that is reached before that rise's top. B3LYP-D4, with estimated thermal terms, judges which minima off the path are so reached. But where such a minimum seemed deep enough to raise the barrier, and its way in lay within about 30 kJ/mol of that top, ωB97M-V at 25 °C settles it for all methods. Every method's barrier is along the path that is lowest by ωB97M-V, which needn't be its own lowest. Rates are Eyring's, with no tunnelling or recrossing. The continuum is that of pure water at 25 °C at every temperature, which is a rough stand-in for a hot or concentrated bath, and its own entropy is counted in the energy. Bringing molecules together costs a gas's entropy here, so a barrier from the separate reactants probably grows too fast with temperature, by roughly 15 kJ/mol in 100 K, and these rates give no reliable activation energy."}, "known_errors": "These calculations missed their check against measurements, in every method. On 31 measured rates of molecules in water, ωB97M-V's barriers are 13 kJ/mol (17%) off on average, which is over a hundredfold in rate. It orders 49 of 53 clearly different pairs of molecules' rates rightly, but its differences are about as far off as the measured ones are large. Against 19 etch rates of Si, Ge and their compounds, each taken as one site's barrier, it's 27 kJ/mol (30%) off, and orders only 16 of 21 clear pairs rightly, so it doesn't predict selectivities. Its 22 activation energies are 30 kJ/mol (51%) too low on average. No molecule tested an oxidation, fluoride's attack on Si, or any bond of Si or Ge but Si–O, and nothing tested HfO₂, ZrO₂, a low-k film or any III–V compound but AlN. In our own tests, three new searches in place of the one, with an earlier and less thorough way of following them up, moved 102 barriers by 4 kJ/mol (6%) on average, 13 of them by over 10, and by at most 26. Converging and vibrating the structures again in a triple-zeta basis on every atom moved 21 smaller cases' barriers by 1.2 kJ/mol (1.4%) on average, and by at most 4. The forces leave out the grid's response. Adding it, on a finer grid, moved 34 structures' free energies by 0.3 kJ/mol on average (0.4% of a typical barrier), and by at most 3.", "separate_reactants": {"about": "The zero of every level is the cluster alone at 1 mol/L, and the etchant together with its waters at 1 mol/L, each in the continuum.", "cluster": {"centre": "Si2", "centre's_charge": 1.86, "centre's_neighbours": [{"atoms": "Si2–C1", "group": "CH₃, which leaves", "length_ang": 1.842, "bond_order": 0.79, "charge": -0.95}, {"atoms": "Si2–O3", "group": "OH", "length_ang": 1.65, "bond_order": 0.74, "charge": -0.92, "hydrogen_bonds_accepted": 0, "angle_from_the_leaving_atom": 114}, {"atoms": "Si2–O4", "group": "OH", "length_ang": 1.65, "bond_order": 0.74, "charge": -0.92, "hydrogen_bonds_accepted": 0, "angle_from_the_leaving_atom": 114}, {"atoms": "Si2–O5", "group": "OH", "length_ang": 1.651, "bond_order": 0.75, "charge": -0.92, "hydrogen_bonds_accepted": 0, "angle_from_the_leaving_atom": 106}], "highest_filled_eV": -11.13, "lowest_empty_eV": 0.699}, "etchant_with_its_waters": {"molecules": "F⁻ + 3 H₂O", "highest_filled_eV": -11.043, "imaginary_modes_counted_as_real_per_cm": ["44i"]}}, "mechanism": "associative: the centre takes a new group, and the bond breaks afterwards", "lowest_path_found": [{"point": "the reactants' complex", "molecules": "SiCH₆O₃ + F⁻ + 3 H₂O", "free_energy_at_25_C_kJ_per_mol": {"ωB97M-V": 5.5, "PBE0-D3(BJ)": 2.6, "r²SCAN-D4": -1.7, "LC-ωPBE-D3(BJ)": 10.2, "CCSD(T)": 6.9, "ωB97M-V in C-PCM": 1.1}, "energy_without_thermal_terms_by_ωB97M-V_kJ_per_mol": -61.3, "centre": "Si2", "centre's_charge": 1.82, "centre's_neighbours": [{"atoms": "Si2–C5", "group": "CH₃, which leaves", "length_ang": 1.843, "bond_order": 0.81, "charge": -0.93}, {"atoms": "Si2–O1", "group": "OH", "length_ang": 1.653, "bond_order": 0.75, "charge": -0.95, "hydrogen_bonds_accepted": 0, "angle_from_the_leaving_atom": 109}, {"atoms": "Si2–O3", "group": "OH", "length_ang": 1.653, "bond_order": 0.75, "charge": -0.95, "hydrogen_bonds_accepted": 0, "angle_from_the_leaving_atom": 108}, {"atoms": "Si2–O4", "group": "OH", "length_ang": 1.65, "bond_order": 0.76, "charge": -0.95, "hydrogen_bonds_accepted": 0, "angle_from_the_leaving_atom": 110}], "imaginary_modes_counted_as_real_per_cm": ["15i"]}, {"point": "saddle 1", "what": "Between the two ends of its descents, Si2–F6 forms.", "unstable_mode_per_cm": "153i", "that_mode_mostly_changes": ["Si2–F6"], "free_energy_at_25_C_kJ_per_mol": {"ωB97M-V": 55.9, "PBE0-D3(BJ)": 61.4, "r²SCAN-D4": 55.1, "LC-ωPBE-D3(BJ)": 64.9, "CCSD(T)": 59.9, "ωB97M-V in C-PCM": 52.4}, "energy_without_thermal_terms_by_ωB97M-V_kJ_per_mol": -16.8, "centre": "Si2", "centre's_charge": 1.82, "centre's_neighbours": [{"atoms": "Si2–C5", "group": "CH₃, which leaves", "length_ang": 1.861, "bond_order": 0.78, "charge": -0.93}, {"atoms": "Si2–O1", "group": "OH", "length_ang": 1.671, "bond_order": 0.72, "charge": -0.93, "hydrogen_bonds_accepted": 0, "angle_from_the_leaving_atom": 119}, {"atoms": "Si2–O3", "group": "OH", "length_ang": 1.682, "bond_order": 0.69, "charge": -0.9, "hydrogen_bonds_accepted": 1, "angle_from_the_leaving_atom": 119}, {"atoms": "Si2–O4", "group": "OH", "length_ang": 1.697, "bond_order": 0.66, "charge": -0.95, "hydrogen_bonds_accepted": 0, "angle_from_the_leaving_atom": 100}, {"atoms": "Si2–F6", "group": "F", "length_ang": 2.182, "bond_order": 0.22, "charge": -0.71, "hydrogen_bonds_accepted": 1, "angle_from_the_leaving_atom": 84}]}, {"point": "intermediate 1", "what": "an adduct", "molecules": "SiCH₆O₃F⁻ + 3 H₂O", "free_energy_at_25_C_kJ_per_mol": {"ωB97M-V": 49.3, "PBE0-D3(BJ)": 53.6, "r²SCAN-D4": 46.5, "LC-ωPBE-D3(BJ)": 59.0, "CCSD(T)": 48.8, "ωB97M-V in C-PCM": 40.9}, "energy_without_thermal_terms_by_ωB97M-V_kJ_per_mol": -29.5, "centre": "Si2", "centre's_charge": 1.82, "centre's_neighbours": [{"atoms": "Si2–C5", "group": "CH₃, which leaves", "length_ang": 1.88, "bond_order": 0.75, "charge": -0.93}, {"atoms": "Si2–O1", "group": "OH", "length_ang": 1.704, "bond_order": 0.67, "charge": -0.88, "hydrogen_bonds_accepted": 1, "angle_from_the_leaving_atom": 121}, {"atoms": "Si2–O3", "group": "OH", "length_ang": 1.703, "bond_order": 0.67, "charge": -0.89, "hydrogen_bonds_accepted": 1, "angle_from_the_leaving_atom": 118}, {"atoms": "Si2–O4", "group": "OH", "length_ang": 1.767, "bond_order": 0.55, "charge": -0.91, "hydrogen_bonds_accepted": 1, "angle_from_the_leaving_atom": 96}, {"atoms": "Si2–F6", "group": "F", "length_ang": 1.8, "bond_order": 0.43, "charge": -0.69, "hydrogen_bonds_accepted": 0, "angle_from_the_leaving_atom": 91}]}, {"point": "saddle 2", "what": "Between the two ends of its descents, Si2–C5 breaks and H11 moves from O3 to C5.", "unstable_mode_per_cm": "962i", "that_mode_mostly_changes": ["C5–H11", "O3–H11"], "free_energy_at_25_C_kJ_per_mol": {"ωB97M-V": 158.2, "PBE0-D3(BJ)": 156.2, "r²SCAN-D4": 144.9, "LC-ωPBE-D3(BJ)": 173.5, "CCSD(T)": 160.3, "ωB97M-V in C-PCM": 150.0}, "energy_without_thermal_terms_by_ωB97M-V_kJ_per_mol": 99.6, "centre": "Si2", "centre's_charge": 1.92, "centre's_neighbours": [{"atoms": "Si2–C5", "group": "CH₃, which leaves", "length_ang": 2.568, "bond_order": 0.2, "charge": -1.02}, {"atoms": "Si2–O1", "group": "OH", "length_ang": 1.659, "bond_order": 0.72, "charge": -0.92, "hydrogen_bonds_accepted": 0, "angle_from_the_leaving_atom": 84}, {"atoms": "Si2–O3", "group": "OH", "length_ang": 1.652, "bond_order": 0.72, "charge": -0.98, "hydrogen_bonds_accepted": 1, "angle_from_the_leaving_atom": 74}, {"atoms": "Si2–O4", "group": "OH", "length_ang": 1.64, "bond_order": 0.76, "charge": -0.94, "hydrogen_bonds_accepted": 0, "angle_from_the_leaving_atom": 90}, {"atoms": "Si2–F6", "group": "F", "length_ang": 1.655, "bond_order": 0.55, "charge": -0.63, "hydrogen_bonds_accepted": 0, "angle_from_the_leaving_atom": 172}], "other_changing_bonds": [{"atoms": "O3–H11", "length_ang": 1.095, "bond_order": 0.54}, {"atoms": "C5–H11", "length_ang": 1.623, "bond_order": 0.26}]}, {"point": "the products' complex", "molecules": "SiH₂O₃F⁻ + CH₄ + 3 H₂O", "free_energy_at_25_C_kJ_per_mol": {"ωB97M-V": -60.7, "PBE0-D3(BJ)": -57.6, "r²SCAN-D4": -71.3, "LC-ωPBE-D3(BJ)": -51.0, "CCSD(T)": -64.4, "ωB97M-V in C-PCM": -63.2}, "energy_without_thermal_terms_by_ωB97M-V_kJ_per_mol": -121.2, "centre": "Si2", "centre's_charge": 1.93, "centre's_neighbours": [{"atoms": "Si2–C5", "group": "CH₄, which leaves", "length_ang": 3.865, "bond_order": 0, "charge": -0.67}, {"atoms": "Si2–O1", "group": "OH", "length_ang": 1.657, "bond_order": 0.7, "charge": -0.93, "hydrogen_bonds_accepted": 0}, {"atoms": "Si2–O3", "group": "O", "length_ang": 1.575, "bond_order": 0.99, "charge": -1.09, "hydrogen_bonds_accepted": 2}, {"atoms": "Si2–O4", "group": "OH", "length_ang": 1.641, "bond_order": 0.74, "charge": -0.96, "hydrogen_bonds_accepted": 0}, {"atoms": "Si2–F6", "group": "F", "length_ang": 1.632, "bond_order": 0.58, "charge": -0.61, "hydrogen_bonds_accepted": 0}], "imaginary_modes_counted_as_real_per_cm": ["18i"]}], "barrier": {"at_25_C_kJ_per_mol": {"ωB97M-V": 158.2, "PBE0-D3(BJ)": 156.2, "r²SCAN-D4": 146.7, "LC-ωPBE-D3(BJ)": 173.5, "CCSD(T)": 160.3, "ωB97M-V in C-PCM": 150.0}, "range_over_the_methods_kJ_per_mol": 26.8, "that_range_as_percent_of_ωB97M-V's_barrier": 17, "by_ωB97M-V_it_runs": "from the separate reactants to saddle 2", "its_parts_by_ωB97M-V_kJ_per_mol": {"energy_in_a_vacuum": 24.8, "the_continuum": 74.8, "zero_point_energy": 1.4, "thermal_enthalpy": -3.6, "minus_T_times_entropy": 60.8}, "the_same_rise_by_the_structures'_B3LYP-D4_kJ_per_mol": 184.9}, "rates": [{"celsius": 25, "barrier_by_ωB97M-V_kJ_per_mol": 158.2, "log10_of_the_rate_per_second_with_1_mol_per_L_of_etchant": {"ωB97M-V": -14.9, "PBE0-D3(BJ)": -14.6, "r²SCAN-D4": -12.9, "LC-ωPBE-D3(BJ)": -17.6, "CCSD(T)": -15.3, "ωB97M-V in C-PCM": -13.5}, "log10_of_the_dilute_rate_constant_from_the_separate_reactants_by_ωB97M-V_L_per_mol_s": -14.9}, {"celsius": 80, "barrier_by_ωB97M-V_kJ_per_mol": 169.1, "log10_of_the_rate_per_second_with_1_mol_per_L_of_etchant": {"ωB97M-V": -12.1, "PBE0-D3(BJ)": -11.8, "r²SCAN-D4": -10.2, "LC-ωPBE-D3(BJ)": -14.4, "CCSD(T)": -12.5, "ωB97M-V in C-PCM": -10.9}}], "net_reaction": {"about": "That bond's reaction with the neutral reagent, between separate molecules in the continuum with no explicit water, each at 1 mol/L but for water, which is pure. Against eight measured equilibria, ωB97M-V's net reactions are 28 kJ/mol (109%) too favourable for the four in which HF replaces a borate's OH, and 6 (47%) off on average for the rest. Against the NBS tables (Wagman et al., J. Phys. Chem. Ref. Data 11, Suppl. 2, 1982), ωB97M-V in SMD hydrates a lone HF 14 kJ/mol (43%) too weakly, and a water 4 kJ/mol (16%) too strongly, which by itself makes the side with HF too high.", "smiles": "C[Si](O)(O)O + F >> C + O[Si](O)(O)F", "free_energy_at_25_C_kJ_per_mol": {"ωB97M-V": -133.4, "PBE0-D3(BJ)": -126.5, "r²SCAN-D4": -139.9, "LC-ωPBE-D3(BJ)": -127.5, "CCSD(T)": -135.2, "ωB97M-V in C-PCM": -139.3}, "energy_without_thermal_terms_by_ωB97M-V_kJ_per_mol": -130.0}, "other_saddles_or_held_points": {"about": "These are the structures' own B3LYP-D4 energies, with no thermal terms, above the reactants' complex. None is on the paths above.", "list": [{"between": ["the products' complex", "an intermediate with the bond broken and nothing in its place"], "is_a_saddle": false, "energy_kJ_per_mol": 150.8, "changing_bonds_ang": ["Si–F 3.28"]}, {"between": ["the products' complex", "an intermediate with the bond broken and nothing in its place"], "is_a_saddle": true, "energy_kJ_per_mol": 154.8, "changing_bonds_ang": ["Si–F 2.84"]}, {"between": ["the reactants' complex", "an intermediate with the bond broken and nothing in its place"], "is_a_saddle": true, "energy_kJ_per_mol": 204.6, "changing_bonds_ang": ["Si–C 2.04", "C–H 1.30", "O–H 1.40"]}, {"between": ["the reactants' complex", "an intermediate with the bond broken and nothing in its place"], "is_a_saddle": true, "energy_kJ_per_mol": 214.9, "changing_bonds_ang": ["O–H 1.02", "Si–C 2.05", "C–H 1.29", "F–H 1.47", "O–H 1.41"]}]}, "starts_in_the_search": 7782, "series": ["Si–CH₃, with OH or F on the centre, in which what changes is the number of F groups on the centre", "Si–CH₃, with OH or OSiH₃ on the centre, in which what changes is the number of OSiH₃ groups on the centre", "Si–CH₃, with OH or CH₃ on the centre, in which what changes is the number of CH₃ groups on the centre", "Si(OH)₃ bound to an organic group, in which what changes is the group that leaves", "Si(OH)₃ bound to a bridging C, in which what changes is the group that leaves", "Si(OH)₃–CH₃ with each etchant"], "structures_ang": {"the separate cluster": ["C -1.303 -0.130 0.599", "Si 0.368 -0.042 -0.171", "O 1.531 -0.867 0.659", "O 0.465 -0.794 -1.636", "O 0.737 1.563 -0.290", "H -1.301 0.343 1.595", "H -1.620 -1.178 0.714", "H -2.048 0.391 -0.025", "H 1.711 -0.606 1.575", "H -0.128 -0.497 -2.342", "H 1.587 1.818 -0.679"], "the reactants' complex": ["O -1.089 -0.186 -1.928", "Si 0.067 0.899 -1.461", "O 1.564 0.200 -1.512", "O -0.250 1.423 0.071", "C 0.048 2.322 -2.632", "F -0.230 -0.574 1.764", "O 1.990 -1.410 0.659", "O -1.806 -1.862 0.117", "O -0.478 -0.403 4.371", "H -1.383 -0.846 -1.250", "H 1.787 -0.426 -0.775", "H -0.259 0.726 0.782", "H -0.932 2.826 -2.619", "H 0.820 3.060 -2.365", "H 0.243 1.980 -3.661", "H 1.895 -2.354 0.459", "H 1.160 -1.163 1.148", "H -1.229 -1.446 0.812", "H -1.463 -2.762 0.009", "H -0.079 0.441 4.626", "H -0.376 -0.444 3.384"], "saddle 1": ["O -0.945 -2.915 0.640", "Si -0.949 -1.245 0.602", "O -1.548 -0.553 -0.809", "O -2.321 -0.983 1.567", "C 0.317 -0.313 1.597", "F 0.719 -1.636 -0.749", "O 2.181 0.296 -1.586", "O -1.588 2.269 -0.775", "O 1.188 2.694 -0.756", "H -0.227 -3.259 0.086", "H -0.927 -0.696 -1.540", "H -3.145 -1.353 1.219", "H 1.195 -0.942 1.806", "H 0.669 0.569 1.041", "H -0.104 0.031 2.555", "H 1.631 -0.470 -1.241", "H 3.078 0.136 -1.259", "H -1.646 1.289 -0.777", "H 1.572 1.819 -1.024", "H 1.470 2.817 0.162", "H -0.621 2.446 -0.760"], "intermediate 1": ["O -0.826 -1.076 0.528", "Si 0.248 -0.850 -0.775", "O 1.846 -0.331 -0.496", "O -0.323 0.821 -0.850", "C -0.237 -1.316 -2.531", "F 0.811 -2.531 -0.466", "O -1.896 0.418 2.534", "O -0.376 2.445 1.300", "O 2.259 1.497 1.578", "H -0.758 -1.974 0.883", "H 2.453 -1.077 -0.386", "H 0.045 1.306 -1.601", "H -0.282 -0.444 -3.202", "H 0.447 -2.060 -2.966", "H -1.245 -1.768 -2.519", "H -2.847 0.506 2.367", "H -1.552 -0.125 1.780", "H -0.359 1.892 0.472", "H -0.943 1.908 1.892", "H 2.166 0.844 0.847", "H 1.369 1.914 1.610"], "saddle 2": ["O 1.906 0.491 2.553", "Si 1.549 0.582 0.936", "O 1.710 -0.759 -0.017", "O 0.495 1.752 0.476", "C -0.417 -0.951 1.550", "F 2.935 1.388 0.527", "O -2.115 1.337 -0.189", "O -1.709 -0.218 -2.397", "O 0.995 -0.541 -2.614", "H 1.260 -0.015 3.065", "H 0.794 -1.097 0.480", "H -0.455 1.526 0.321", "H -0.199 -1.745 2.291", "H -0.913 -0.132 2.101", "H -1.182 -1.356 0.858", "H -2.560 0.792 0.477", "H -2.014 0.741 -0.975", "H -2.071 -1.112 -2.302", "H -0.729 -0.347 -2.490", "H 1.407 0.257 -2.978", "H 1.314 -0.593 -1.673"], "the products' complex": ["O 0.375 -2.484 1.038", "Si 0.558 -1.907 -0.504", "O 1.481 -0.638 -0.645", "O -0.918 -1.797 -1.212", "C -1.178 0.839 1.591", "F 1.223 -3.227 -1.196", "O 0.769 1.623 -1.726", "O 2.594 0.456 1.503", "O -1.701 0.617 -2.181", "H 0.040 -1.857 1.695", "H -1.717 0.064 1.028", "H -1.212 -0.917 -1.565", "H -0.642 1.491 0.887", "H -0.455 0.363 2.270", "H -1.894 1.433 2.177", "H 1.064 0.755 -1.296", "H 0.790 2.279 -1.014", "H 1.847 0.756 2.041", "H 2.168 0.027 0.704", "H -2.343 1.017 -1.575", "H -0.852 1.107 -2.020"]}, "run_times": ["search by a learned potential (OrbMol-v2) plus a model of solvation, 3 runs (10 to 21 atoms): 84 to 1,379 s each on 16 vCPUs (AMD EPYC, Intel Xeon).", "convergence of saddles, with the descents to their ends, by B3LYP-D4 in C-PCM water, in PySCF, 6 runs (21 atoms): 276 to 443 s each on 8 vCPUs (AMD EPYC, Intel Xeon).", "relaxation of the lowest candidates by B3LYP-D4 in C-PCM water, in PySCF, 3 runs (21 atoms): 241 to 366 s each on 8 vCPUs (AMD EPYC, Intel Xeon).", "vibrations by B3LYP-D4 in C-PCM water, in PySCF, 5 runs (21 atoms): 308 to 440 s each on 16 vCPUs (AMD EPYC).", "relaxation of the lowest candidates by B3LYP-D4 in C-PCM water, in PySCF, 5 runs (2 to 11 atoms): 12 to 149 s each on 4 vCPUs (AMD EPYC, Intel Xeon).", "vibrations by B3LYP-D4 in C-PCM water, in PySCF, 5 runs (2 to 11 atoms): 7 to 157 s each on 4 vCPUs (AMD EPYC, Intel Xeon).", "search by a learned potential (OrbMol-v2) plus a model of solvation, 3 runs (2 to 8 atoms): 11 to 142 s each on 4 vCPUs (AMD EPYC).", "def2-TZVPD single points in PySCF, in four functionals in SMD water, and in ωB97M-V also in C-PCM and a vacuum, 10 runs (2 to 21 atoms): 11 to 500 s each on 4 vCPUs (AMD EPYC, Intel Xeon)."]}